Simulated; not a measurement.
{"formula": "YTiO3", "space_group": "Pnma", "property": "the elastic constants, and the bulk, shear and Young's moduli", "method": {"name": "small strains, starting from the crystal as relaxed in r²SCAN+U (U = 1.4 eV on Ti)", "program": "our DFT code", "run_in": "r²SCAN+U", "as_run": ["Our DFT code strained the relaxed crystal, in r²SCAN+U."], "in_general": "The cell is strained slightly along each independent direction, its atoms are relaxed, and the elastic constants are read from the stresses, in the ground state's own method and magnetic order. The moduli are Hill's means for a dense polycrystal at 0 K. They say how a perfect crystal gives at first, and nothing of when it yields or breaks. Our DFT code, VASP or ABINIT gives the forces and stresses, and our own scripts fit the constants to them. Outside our DFT code they also relax the atoms, and they correct VASP's stress for its cutoff."}, "notes": ["Our DFT code strained the relaxed crystal, in r²SCAN+U."], "structure": {"cell": {"a": 5.725, "b": 7.613, "c": 5.332}, "sites": [["Y", "4c", 0.0749, 0.25, 0.4768], ["Ti", "4a", 0, 0, 0], ["O", "4c", 0.4553, 0.25, 0.625], ["O", "8d", 0.1894, 0.5585, 0.6903]], "relaxed_in": "r²SCAN+U (U = 1.4 eV on Ti)", "starting_structure": "a measured one from the Crystallography Open Database"}, "values": {"bulk_modulus_in_GPa": 188, "shear_modulus_in_GPa": 76, "Young's_modulus_in_GPa": 202}, "notes_on_the_results": {"notes": ["Elastic constants in GPa (atoms relaxed under strains of about 1%, x along a and y in the plane of a and b): C₁₁ = 311, C₁₂ = 159, C₁₃ = 158, C₂₂ = 262, C₂₃ = 107, C₃₃ = 290, C₄₄ = 70.7, C₅₅ = 76.2, C₆₆ = 94.7.", "A polycrystal, by Hill's mean: bulk modulus 188 GPa, shear modulus 76.4 GPa, Young's modulus 202 GPa, Poisson's ratio 0.32."]}, "run_times": {"this_calculation": ["Our DFT code, r²SCAN+U relaxation in a fixed cell for the elastic constants, 7 runs (20 atoms, 90 k-points, spin-polarised): from 36 s (1 step) to 4.0 min (7 steps) on 16 vCPUs, summing to 16 min."]}}